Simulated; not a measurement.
{"formula": "C13H11N3O2S", "space_group": "P-1", "property": "Bader charges", "method": {"name": "r²SCAN+rVV10, with Bader's analysis of the density", "program": "our DFT code", "known_error": "In our tests on over 100 crystals, our DFT code's and VASP's mean charges of an element differed by 0.01 e in the median, and by about 0.3 e at most, in perchlorates, where our DFT code's match a calculation with all the electrons."}, "notes": ["Sites are numbered by element in the order of the structure's list, and are given only where an element's atoms differ by 0.05 e or more.", "A Bader charge is not an oxidation state: in a salt it's usually smaller, and in an alloy it also counts how the atoms share the space.", "Our own script averages the atoms' charges, and gives any maximum of the density on a bond between two like atoms of a non-metal or metalloid to those atoms.", "The remaining notes are on the crystal's structure and ground state.", "In a crystal of molecules, the gap in r²SCAN+rVV10 was typically 35 to 45% narrower than by G₀W₀ in our tests."], "values": {"mean_charges_e": {"C": 0.03, "H": 0.07, "O": -1.36, "N": -0.54, "S": 3.09}, "charges_of_unlike_sites_e": {"C1": -0.01, "C2": -0.02, "C3": 0.0, "C4": -0.01, "C5": -0.01, "C6": -0.24, "C7": 0.43, "C8": -0.03, "C9": -0.02, "C10": 0.0, "C11": 0.35, "C12": -0.01, "C13": 0.03, "H1": 0.11, "H2": 0.08, "H3": 0.08, "H4": 0.06, "H5": 0.08, "H6": 0.09, "H7": 0.1, "H8": 0.02, "H9": 0.03, "H10": 0.07, "H11": 0.08, "N1": -0.56, "N2": -0.06, "N3": -1.0}, "mean_basin_volumes_Å3": {"C": 10.6, "H": 6.6, "O": 17.7, "N": 12.8, "S": 5.9}}, "structure": {"cell": {"a": 7.138, "b": 9.126, "c": 9.802, "alpha": 99.21, "beta": 104.93, "gamma": 101.73}, "sites": [["C", "2i", 0.0587, 0.0889, 0.2484], ["C", "2i", 0.0673, 0.3024, 0.4895], ["C", "2i", 0.0853, 0.8344, 0.5614], ["C", "2i", 0.0881, 0.9392, 0.6832], ["C", "2i", 0.1719, 0.6219, 0.9006], ["C", "2i", 0.2098, 0.2251, 0.3025], ["C", "2i", 0.2009, 0.4873, 0.9433], ["C", "2i", 0.2144, 0.3335, 0.4219], ["C", "2i", 0.2402, 0.8668, 0.485], ["C", "2i", 0.256, 0.7575, 0.0043], ["C", "2i", 0.3124, 0.4914, 0.0853], ["C", "2i", 0.3656, 0.7597, 0.1466], ["C", "2i", 0.3973, 0.6278, 0.1906], ["H", "2i", 0.0566, 0.0047, 0.1562], ["H", "2i", 0.0731, 0.3839, 0.585], ["H", "2i", 0.0902, 0.6193, 0.7902], ["H", "2i", 0.1715, 0.8293, 0.368], ["H", "2i", 0.2044, 0.0462, 0.7247], ["H", "2i", 0.2419, 0.8656, 0.9764], ["H", "2i", 0.3318, 0.4393, 0.4627], ["H", "2i", 0.3164, 0.9888, 0.5124], ["H", "2i", 0.3528, 0.8029, 0.5152], ["H", "2i", 0.4282, 0.8696, 0.2231], ["H", "2i", 0.4858, 0.6308, 0.2992], ["O", "2i", 0.426, 0.1157, 0.1556], ["O", "2i", 0.4332, 0.6218, 0.6818], ["N", "2i", 0.1364, 0.3371, 0.8658], ["N", "2i", 0.1985, 0.2498, 0.9477], ["N", "2i", 0.3101, 0.34, 0.0825], ["S", "2i", 0.4009, 0.2585, 0.2218]], "relaxed_in": "r²SCAN+rVV10", "starting_structure": "a measured one from the Crystallography Open Database"}, "ground_state": {"method": "r²SCAN+rVV10", "program": "our DFT code", "energy_above_hull_meV_per_atom": 292, "magnetic_order": "none"}, "run_times": {"this_property": ["Our DFT code, r²SCAN+rVV10 single point with Bader charges (60 atoms, 80 k-points): 60 s on 16 vCPUs (Intel Xeon)."]}}